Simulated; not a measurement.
{"formula": "Zr2Pt2GaBi", "space_group": "I-42d", "property": "relaxed structure and formation energy", "method": {"name": "r²SCAN", "program": "dft", "known_error": "On alloys and other crystals with few anions or none in our tests, it missed measured formation enthalpies by 0.05 eV per atom and volumes by 1.5% on average. Its competing phases and elements may have used one too. Put on one zero, their energies agreed within 0.13 meV per atom in nine of ten, but about one magnetic run in fifty ended in another state."}, "notes": ["A learned potential took the relaxation's first steps, and DFT finished it. No distortion of lower symmetry was looked for, except any that an order of spins or orbitals brings, so the crystal may be unstable against one.", "The values with spin–orbit coupling rest on a further run, with no atom moved. All the others leave it out. In our tests on four compounds of Pb, formation energies lay 0.12 eV per atom below measured enthalpies on average without the coupling, and 0.03 below with it.", "The hull is built from a list of measured and predicted phases of these elements, in the same method. Most of those were relaxed by a learned potential and then loosely by DFT, which in a few left the potential's cell as it was.", "In our tests the cohesive energies of 22 transition metals missed by 0.4 eV per atom on average, and a compound carries its elements' errors in proportion.", "Without spin–orbit coupling, which lowers free atoms of Tl, Pb, Bi and Po, the cohesive energy is too high.", "Our list of phases has no other structure of this formula, so none was compared.", "In an intermetallic compound, boride, carbide or silicide of a transition metal, the gap in r²SCAN can be too wide as well as too narrow.", "With spin–orbit coupling a gap in r²SCAN is usually too narrow, so it needn't be nearer the real one than the gap without."], "values": {"formation_energy_eV_per_atom": -0.996, "energy_above_hull_meV_per_atom": 0, "cohesive_energy_eV_per_atom": 5.64, "band_gap_eV": 1.08, "gap_is_direct": true, "least_direct_gap_eV": 1.08, "density_g_per_cm3": 11.04, "volume_Å3_per_atom": 21.35, "magnetic_order": "none", "formation_energy_with_spin_orbit_eV_per_atom": -0.966, "band_gap_with_spin_orbit_eV": 0.94, "least_direct_gap_with_spin_orbit_eV": 0.94, "dimensions_of_bonding": 3, "is_polar": false, "nearest_neighbours_Å": {"Zr–Pt": 2.65, "Pt–Ga": 2.69, "Pt–Bi": 2.81}, "neighbours": {"Zr": "4 Pt (2 at 2.65 and 2 at 2.85 Å), 3 Ga (1 at 3.09 and 2 at 3.18 Å) and 3 Bi (2 at 3.18 and 1 at 3.24 Å)", "Pt": "4 Zr (2 at 2.65 and 2 at 2.85 Å), 2 Ga at 2.69 Å and 2 Bi at 2.81 Å", "Ga": "4 Pt at 2.69 Å and 6 Zr (2 at 3.09 and 4 at 3.18 Å)", "Bi": "4 Pt at 2.81 Å and 6 Zr (4 at 3.18 and 2 at 3.24 Å)"}, "lowest_mixture_of_other_formulas": [{"formula": "ZrPtGa", "space_group": "P-62c", "share_of_atoms": 0.5, "formation_energy_eV_per_atom": -1.08, "structure_is_from": "the Materials Project"}, {"formula": "ZrPt", "space_group": "Cmcm", "share_of_atoms": 0.333, "formation_energy_eV_per_atom": -1.207, "structure_is_from": "the Materials Project"}, {"formula": "Bi", "share_of_atoms": 0.167}], "energy_above_that_mixture_meV_per_atom": -53}, "structure": {"cell": {"a": 6.359, "c": 12.672}, "sites": [["Zr", "8c", 0, 0, 0.2442], ["Pt", "8d", 0.2343, 0.25, 0.125], ["Ga", "4a", 0, 0, 0], ["Bi", "4b", 0, 0, 0.5]], "relaxed_in": "r²SCAN", "before_relaxation": {"source": "a calculated one from the Open Quantum Materials Database", "space_group": "I-42d", "cell": {"a": 6.4, "c": 12.757}, "sites": [["Zr", "8c", 0, 0, 0.2448], ["Pt", "8d", 0.234, 0.25, 0.125], ["Ga", "4a", 0, 0, 0], ["Bi", "4b", 0, 0, 0.5]]}}, "notes_on_the_results": {"notes": ["The formation energy is relative to ω-Zr (lower in r²SCAN than its usual form), fcc Pt, α-Ga and rhombohedral Bi.", "The relaxed crystal is itself among the listed phases, one from OQMD.", "No moments survive from a start with parallel spins.", "The band gap is direct, at Γ.", "Spin–orbit coupling changes the gap little, and narrows the direct gaps little on average, so the bands are taken not to be inverted by it."]}, "run_times": {"relaxation_and_ground_state": ["The learned potential PET-MAD, first guess at the structure, which DFT may not use (12 atoms): 12 s on 4 vCPUs (Intel Xeon).", "r²SCAN single point, 3 runs (12 atoms): from 10 s (3×3×3 k-mesh) to 18 s (36 k-points, spin-polarised) on 4 vCPUs (AMD EPYC), summing to 45 s.", "r²SCAN relaxation (12 atoms, 36 k-points, 5 steps): 18 s on 4 vCPUs (AMD EPYC).", "r²SCAN single point with band energies, 2 runs (12 atoms, 32 k-points): 12 s (bands at 6 k-points) and 23 s (bands at 39 k-points) on 4 vCPUs (AMD EPYC).", "r²SCAN+SOC single point with band energies, 2 runs (12 atoms, 3×3×3 k-mesh): 14 s (with a search for the band edges over many further k-points) and 17 s (bands at 10 k-points) on 16 vCPUs (AMD EPYC).", "Together these used 16 vCPU-minutes."]}}